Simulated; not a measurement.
{"formula": "Y2NiPt2", "space_group": "Immm", "property": "orbital make-up of the electronic states", "method": {"name": "r²SCAN, with Löwdin's projections of the states", "program": "our DFT code", "known_error": "In our tests on 61 crystals, our DFT code and VASP agreed within 0.05 eV on a centre and 1 point on a share nine times in ten, but another choice of orbitals often changes a share by 10 to 60% of itself, and typically moves a centre by 0.1 eV, or by 0.3 for an early metal's d and 0.7 for a metal's p."}, "notes": ["Our DFT code projects the states on free atoms' orbitals, made orthogonal by Löwdin's method, and our own script averages over energy, so counts and shares are approximate.", "A shell's centre is the mean energy of the middle 80% of its filled states, over all its element's atoms, and its marks are the means around their 10% and 90% points. Its count includes its share of the bonds, so a formally empty shell has one too.", "Energies are from the Fermi level, and states are counted down to −12 eV, or −17 for Y 4d. A shell may have gaps between its marks, so its centre is a mean and needn't be a level. Weight in a distant band can pull a mark far out, and the centre too.", "Densities of states are of both spins, and are converged to about 5%, except beside narrow peaks and in dips. Those at the Fermi level are averaged over about 0.1 eV, so beside a steep edge they take in its tail.", "The rest of the states lies in shells that aren't named, such as most elements' outer s, or in no orbital, as between the atoms. Most metals' empty p shells aren't projected on, so their neighbours' counts and shares take in part of that weight.", "The d shell of Y is wide enough to take in part of the neighbours' states, so its weight in the filled states and at the Fermi level can be too high.", "These states are calculated without spin–orbit coupling, which would split Pt 5d."], "caution": "The crystal's structure or ground state is in some doubt; see the notes after the results.", "structure": {"cell": {"a": 4.266, "b": 5.574, "c": 8.312}, "sites": [["Y", "4i", 0, 0, 0.303], ["Ni", "2b", 0, 0.5, 0.5], ["Pt", "4g", 0, 0.2538, 0]], "relaxed_in": "r²SCAN", "starting_structure": "a calculated one from the Alexandria database"}, "values": {"filled_shells": {"Y 4d": {"electrons_per_atom": 2.0, "centre_eV": -2.89, "lower_mark_eV": -5.2, "upper_mark_eV": -0.4}, "Ni 3d": {"electrons_per_atom": 8.9, "centre_eV": -1.44, "lower_mark_eV": -3.4, "upper_mark_eV": -0.7}, "Pt 5d": {"electrons_per_atom": 9.0, "centre_eV": -3.88, "lower_mark_eV": -5.1, "upper_mark_eV": -2.0}}, "states_at_the_fermi_level_per_eV_per_atom": 0.8, "mean_states_per_eV_per_atom_in_ranges_from_the_fermi_level": {"−1.5 to 0 eV": 1.15, "−0.3 to 0 eV": 0.73, "0 to 0.3 eV": 0.76, "0 to 1.5 eV": 0.73}, "shares_at_the_fermi_level_percent": {"Y 4d": 43, "Ni 3d": 24, "Pt 5d": 13, "the rest": 20}, "states_at_the_fermi_level_per_eV_per_atom_of_its_element": {"Y 4d": 0.85, "Ni 3d": 0.97, "Pt 5d": 0.26}}, "ground_state": {"method": "r²SCAN", "program": "our DFT code", "energy_above_hull_meV_per_atom": 105, "magnetic_order": "ferromagnetic", "kind_of_order_is_decided_in_this_method": false}, "notes_on_the_results": {"notes": ["Within 1.5 eV of the Fermi level the density of states, per eV and atom and averaged over about 0.1 eV, is highest (2.28) at −1.25 eV. It stays above half of that from −1.78 to −0.78 eV, which reaches beyond those 1.5 eV. Within 1.5 eV of the Fermi level it is lowest (0.55) at −0.45 eV.", "The remaining notes are on the crystal's structure and ground state.", "The magnetic order is undecided, since the lowest states are too close to rank with confidence. DFT often gives a metal weak moments that the real one lacks, so this one's may not be real."]}, "run_times": {"this_property": ["Our DFT code, r²SCAN single point with density of states (5 atoms, 11×11×11 k-mesh, 19×19×19 k-mesh for the density of states, spin-polarised): 67 s on 16 vCPUs (AMD EPYC)."]}}